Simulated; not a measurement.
{"film": "amorphous Ga–Zn oxide (Ga:Zn = 2:1)", "defect": "one H in an oxygen vacancy", "method": "Plane-wave PAW DFT in VASP 6.6.1, with the potentials In_d, Ga_d_GW, Zn, O and H, at 450 eV, in a periodic amorphous cell of about 72 metal atoms, made self-consistent at the one k-point (¼, ¼, ¼). Each run begins with a rough one in PBEsol, which in a charged cell gives a BRMIX warning, as it starts from neutral atoms. Every run is a single point at a structure that r²SCAN relaxed in our DFT code, in a cell that a learned potential had quenched. A defect's structure is a minimum from a search about one site. It needn't be the lowest there, nor its charge the stable one. The cell has one defect for about 100 O, and a uniform background cancels any charge. Its O are matched to the perfect film's by the least movement, which also names any vacant site, and a distance from the defect is from the nearest of that site and its H. r²SCAN and LAK are meta-GGAs, and HSE06 is a screened hybrid. A quadrupole coupling, as NMR sees it, is C_Q = eQV_zz/h, where V_zz is the largest principal value in size of the electric field gradient at the nucleus, with the atoms at rest and no spin. η is that tensor's asymmetry, from 0 to 1, and near 1 the sign of C_Q means little. Q is 2.85783 for ²H, −25.58 for ¹⁷O, 772 for ¹¹⁵In, 107 for ⁷¹Ga and 122 for ⁶⁷Zn, in mb (Pyykkö, Mol. Phys. 116, 1328, 2018), the last good to 8%. The cores are frozen, so their polarisation is left out. The atoms described are any H, any hydroxyl's O, the nearest metal to any H on metal and, where electrons are trapped, the nearby metal or pair of metals whose spheres gain most s electrons in r²SCAN. Beside an H, those must also match the metals that hold the electrons in our DFT code. If that leaves no O or no metal, the most changed one is added, which is that within 4 Å whose 1s level the defect moves most, up or down. In, Ga and Zn count as bonded to O within 2.65, 2.35 and 2.5 Å, and to H within 2.45, 2.2 and 2.25, and H to O within 1.3.", "film's_making": "The film is modelled by 8 cubic, periodic and stoichiometric cells of 168 atoms, with no surface and no hydrogen of their own. A learned potential cooled each from a melt, at 10 K/ps from 1,900 to 700 K, at no pressure. r²SCAN relaxed the cells to zero pressure, though a cube keeps a shear stress of about 1 GPa, and aged them: it put a vacancy (neutral, and +2) or a proton at each O, or a hydride beside each metal atom, relaxed, undid that and relaxed again, and kept any form that was over 0.04 eV lower with no O–O or metal–metal bond. A wider search can still find lower ones. A sputtered or ALD film isn't made so, and its structure may differ.", "known_errors": "Against PySCF's r²SCAN with all electrons in 11 small molecules, the gradients at In, Ga and Zn were on average 10 to 12% too small with the usual potentials, and 2 to 4% with semicore ones, which free the next s and p shells. With either they were about 4% too small at O, and 3% too large at H. In four cells of amorphous InGaZnO₄, semicore potentials raised In's by 10%, Ga's by 9% and Zn's by 4%. No value here is corrected for that. In five defects' cells with the usual potentials, a cutoff of 600 eV or four k-points moved an element's in r²SCAN by under 1% on average. No larger cell was tried, and no second code has repeated a film.", "lab_check": "Against seven measured couplings of Zn, Ga and O in crystalline oxides and hydroxides, r²SCAN's median miss was 20%, which misses our bar of 15%, LAK's 20% and HSE06's 18%. r²SCAN's were 20 to 26% too small at three Ga, 43% at the one Zn, and up to 17% too large at three O. With semicore potentials, which we tried afterwards, its median miss was 18%. We found none at In or H, or in a film.", "series": "Quadrupole couplings: single H atoms in oxygen vacancies in amorphous Ga–Zn oxide (Ga:Zn = 2:1)", "cell": {"name": "cell 5, site 118", "atoms_with_no_defect": "Ga48 Zn24 O96", "side_Å": 12.79, "film's_density_g/cm³": 5.08}, "charge": "−1", "hydrogen_is": "H on metal", "metals_about_the_vacant_site_in_the_perfect_film": "Ga2Zn2", "atoms_within_4_Å_of_the_defect_or_described_below,_by_their_numbers_in_this_cell,_xyz_in_Å": "the vacant site: 0.85 -1.22 1.36; H 167: 0.00 0.00 0.00; Ga 33: 0.29 -1.41 2.78; Zn 54: 1.58 0.24 1.24; Ga 29: -0.83 -1.43 0.36; Ga 1: 1.01 -0.62 -1.74; O 133: -0.91 2.21 0.43; O 108: 2.38 -0.30 -0.49; O 109: 0.11 -2.13 -1.20; O 144: -2.35 -0.57 -0.51; O 96: -1.48 -0.82 2.14; O 119: -0.18 0.60 -2.58; Ga 47: -1.85 0.61 -1.82; Zn 53: 3.14 -1.92 0.10; Zn 71: 1.68 -3.80 2.19; O 83: -0.02 -3.29 3.29; O 118: 2.36 -3.62 0.35; O 156: 3.15 0.23 2.71; O 153: -1.41 -3.22 0.93; O 99: 0.52 -0.52 4.41; O 147: 2.81 -2.70 3.41; O 106: 1.12 1.85 2.47; Ga 5: -0.72 3.30 -1.03; Ga 19: 4.02 -1.40 2.92; Ga 6: -0.51 2.88 2.09; O 158: -2.28 2.44 -1.69; O 146: 4.68 -1.63 1.21; Ga 3: 2.20 1.30 4.00; Zn 60: -2.88 2.62 0.46; Ga 9: -3.21 -0.31 2.22; O 152: 2.18 -1.04 -3.13", "about_this_form": ["A wider search in r²SCAN has since found a lower form at this site and charge.", "Its H is bonded as at charge +1, and metals nearby trap the two further electrons. Except in Ga-rich films with no In, such forms nearly always lie over their site's form at +1 in HSE06, even with the Fermi level at the conduction edge."], "nuclei": [{"nucleus": "²H of atom 167", "is": "an H on metal", "neighbours_(and_how_many_O_each_metal_has)": "Ga at 1.69 Å (4 O), Zn at 2.02 Å (3 O), Ga at 2.10 Å (4 O); nearest O at 2.43 and 2.45 Å", "C_Q_MHz": {"r²SCAN": 0.038, "LAK": 0.04, "HSE06": 0.04}, "η": {"r²SCAN": 0.36, "LAK": 0.36, "HSE06": 0.39}}, {"nucleus": "¹⁷O of atom 156", "is": "the most changed O within 4 Å", "neighbours_(and_how_many_O_each_metal_has)": "Ga at 1.86 Å (4 O), Ga at 1.92 Å (5 O), Zn at 1.97 Å (5 O), Zn at 2.16 Å (3 O)", "from_the_defect_Å": 3.04, "in_the_perfect_film": "Ga at 1.84 Å (4 O), Ga at 1.90 Å (5 O), Zn at 1.93 Å (5 O), Zn at 2.47 Å (6 O)", "moved_from_there_Å": 0.04, "in_the_perfect_film_in_r²SCAN": {"C_Q_MHz": 3.09, "η": 0.53}, "C_Q_MHz": {"r²SCAN": 2.28, "LAK": 2.19, "HSE06": -2.39}, "η": {"r²SCAN": 0.96, "LAK": 0.94, "HSE06": 0.98}}, {"nucleus": "⁷¹Ga of atom 29", "is": "the nearest metal to an H on metal", "neighbours": "O at 1.95, 1.95, 1.96 and 1.99 Å; H at 1.69 Å; nearest metal Ga at 2.67 Å", "from_the_defect_Å": 1.69, "in_the_perfect_film": "O at 1.89, 1.91, 1.92, 1.95 and 2.07 Å; nearest metal Ga at 2.72 Å", "moved_from_there_Å": 0.23, "in_the_perfect_film_in_r²SCAN": {"C_Q_MHz": 9.0, "η": 0.34}, "C_Q_MHz": {"r²SCAN": 17.7, "LAK": 17.7, "HSE06": 18.4}, "η": {"r²SCAN": 0.44, "LAK": 0.46, "HSE06": 0.42}}, {"nucleus": "⁷¹Ga of atom 33", "is": "a metal with a share of the trapped electrons", "neighbours": "O at 1.87, 1.97 and 1.98 Å; nearest metal Zn at 2.60 Å", "from_the_defect_Å": 1.54, "in_the_perfect_film": "O at 1.80, 1.85, 1.86 and 1.88 Å; nearest metal Ga at 2.72 Å", "moved_from_there_Å": 0.35, "s_electrons_gained_in_r²SCAN": 0.16, "in_the_perfect_film_in_r²SCAN": {"C_Q_MHz": -16.9, "η": 0.67}, "C_Q_MHz": {"r²SCAN": -25.5, "LAK": -27.1, "HSE06": -26.7}, "η": {"r²SCAN": 0.45, "LAK": 0.43, "HSE06": 0.43}}, {"nucleus": "⁶⁷Zn of atom 54", "is": "a metal with a share of the trapped electrons", "neighbours": "O at 1.98, 2.08 and 2.16 Å; H at 2.02 Å; nearest metal Ga at 2.60 Å", "from_the_defect_Å": 1.64, "in_the_perfect_film": "O at 1.96, 2.08, 2.14, 2.17, 2.20 and 2.47 Å; nearest metal Zn at 2.91 Å", "moved_from_there_Å": 0.66, "s_electrons_gained_in_r²SCAN": 0.06, "in_the_perfect_film_in_r²SCAN": {"C_Q_MHz": -22.7, "η": 0.36}, "C_Q_MHz": {"r²SCAN": -18.5, "LAK": -18.4, "HSE06": -18.9}, "η": {"r²SCAN": 0.45, "LAK": 0.51, "HSE06": 0.48}}], "other_atoms_within_4_Å": {"columns": "the atom (and its neighbours), its distance from the defect in Å, C_Q in MHz in the perfect film in r²SCAN, the same here in r²SCAN, LAK and HSE06, and η here in r²SCAN", "rows": ["Ga 1 (4 O and 1 H, was 4 O) 2.10 10.9 13.9 13.9 14.2 0.26", "O 133 (Ga2Zn) 2.43 4.46 -2.73 -2.59 -2.85 0.89", "O 108 (GaZn2) 2.45 3.61 3.58 3.46 3.62 0.52", "O 109 (Ga2Zn) 2.45 6.08 5.17 4.81 5.37 0.37", "O 144 (Ga3) 2.47 5.88 5.09 4.76 5.28 0.42", "O 96 (Ga3) 2.49 5.83 -6.13 -5.80 -6.27 0.94", "O 119 (Ga2Zn) 2.65 5.15 5.18 4.80 5.39 0.40", "Ga 47 (4 O) 2.66 -7.6 -11.9 -12.0 -12.4 0.92", "Zn 53 (3 O, was 4 O) 2.70 38.4 55.4 56.2 55.6 0.23", "Zn 71 (4 O) 2.83 24.9 23.1 23.6 23.3 0.38", "O 83 (Ga3Zn) 2.96 -2.69 -2.01 -1.91 -2.11 0.88", "O 118 (GaZn2) 3.01 5.07 5.74 5.41 5.88 0.48", "O 153 (Ga3) 3.05 5.82 5.83 5.47 6.04 0.29", "O 99 (Ga2Zn) 3.14 4.01 3.53 3.28 3.66 0.74", "O 147 (Ga2Zn) 3.20 5.10 5.36 5.03 5.52 0.30", "O 106 (Ga3Zn) 3.27 -1.73 -1.55 -1.46 -1.67 0.79", "Ga 5 (4 O) 3.53 22.6 -22.0 -21.8 -22.8 0.12", "Ga 19 (4 O) 3.54 13.2 -12.0 -11.9 -12.7 0.95", "Ga 6 (5 O) 3.60 -11.5 -6.8 -6.7 -7.0 0.79", "O 158 (Ga2Zn2, was Ga2Zn) 3.75 3.38 -3.14 -3.05 -3.20 0.92", "O 146 (GaZn2) 3.86 5.40 5.20 4.89 5.33 0.53", "Ga 3 (5 O) 3.89 28.4 23.5 24.0 24.2 0.29", "Zn 60 (5 O, was 4 O) 3.92 23.8 25.2 25.8 25.7 0.35", "Ga 9 (4 O) 3.92 -19.0 -19.5 -19.6 -20.5 0.62", "O 152 (Ga2Zn) 3.96 5.19 5.21 4.87 5.39 0.23"]}, "run_times": ["r²SCAN ground state, with core levels and field gradients, in VASP, 2 runs (168 atoms): 681 to 780 s each on 16 vCPUs (AMD EPYC).", "LAK ground state, with core levels and field gradients, in VASP (168 atoms): 538 s on 16 vCPUs (Intel Xeon).", "HSE06 ground state, with core levels and field gradients, in VASP (168 atoms): 2,823 s on 16 vCPUs (AMD EPYC)."]}